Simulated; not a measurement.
{"material": "amorphous Hf₂Sc₂O₇ on monolayer WSe₂", "family": "amorphous insulators on monolayer channels", "design": {"channel": "WSe2", "host": "Hf", "guest": "Sc", "share": 0.5, "nitrogen": 0}, "what": "one periodic stack of amorphous Hf₂Sc₂O₇ and monolayer WSe₂, with two interfaces", "formula": "Hf22Sc22W12H8O81Se24", "method": "A stack is periodic, with one perfect trigonal prismatic sheet of 12 formula units between the two faces of a film of the insulator. The film was melted and quenched alone by the learned potential PET-MAD, with every mass set to 25 u, and four hydrogens on each face, which extra anions balance (two H₂O in an oxide). Restraints kept it within 21 Å, the anions apart, and each hydrogen on an anion near its face. That potential, with D3's dispersion, laid the sheet on the film and set the stack's height. Then r²SCAN+rVV10 relaxed its atoms for up to about eight steps at Γ, and r²SCAN at one other k-point lined up the sheet and the film's middle by the potentials at their atoms. The insulator's edges are medians over 6 cells of the glass alone, which PET-MAD quenched and r²SCAN relaxed. They are from PBE0 with 1/ε∞ of exact exchange, in one snapshot of PET-MAD's zero-point and 300 K vibrations. The sheet is cut from the 2H crystal, as r²SCAN+rVV10 relaxes that. Its edges are the free sheet's in HSE06, each moved as spin–orbit coupling moves r²SCAN's. The code is our DFT code, but for the crystal, the spin–orbit shifts and the glass's ε∞, which are VASP's.", "check_against_measurements": {"summary": "This method failed its check, against 20 barriers for holes by photoemission on MoS₂ and WS₂ of one or more layers. A change of insulator was 1.31 eV off (root mean square), where 0.5 was allowed and predicting no change gives 1.28. The values were 1.0 eV off, and the worst, one each of TiO₂ and ZnO, 2.5 eV. Three changes of channel on silica were 0.95 eV off, against 0.57. Six conduction edges by internal photoemission were from 0.4 eV too low to 1.4 eV too high. These figures are from before hydrogen was tethered to the anions in the melt. The channel's gap, which the barrier for electrons subtracts, is unchecked, as are the density, the permittivity and the bonds.", "properties": {}}, "caveats": ["The barriers rest on the dipoles of the film's faces, which the potential and the assumed amount of hydrogen set, and the standard errors leave that out. The potential feels no long-range field, and nothing keeps a film unpolarised. So a stack's barriers are for the film's middle, between faces whose own can differ by 2 eV. An insulator that is grown on a sheet may meet it quite differently, and its screening of the sheet's gap isn't included.", "A stack has a gap if r²SCAN gives it over 0.3 eV at its one k-point. The others are averaged in, and the mean is unsound if they are the majority.", "By our own rule, a cell is partly crystallised if its cations' strongest Bragg peak is over half a perfect crystal's. Glassy ones have 0.15 to 0.4 of it, and some lie between.", "The hybrid's gaps of these glasses can miss those of real films by about 2 eV either way. Silica's is 9.9 eV against a measured 8.9 (Afanas'ev and Stesmans, 2000).", "The quick quench leaves defects in some films, such as molecules of water, or silicon with under four anions."], "this_stack": {"electron_barrier_ev": 2.115, "hole_barrier_ev": 2.202, "r2scan_gap_at_one_k_point_ev": 2.276}, "mean_of_all_stacks": {"electron_barrier_ev": 2.032, "hole_barrier_ev": 2.284, "percent_with_a_gap": 100.0}, "partly_crystallised": false, "strongest_bragg_peak_of_the_cations": 0.261, "closest_pair_across_without_hydrogen": {"atoms": "Se–O", "angstrom": 3.15}, "hydrogens_on_no_anion": 0, "oxygens_with_two_or_more_hydrogens": 0, "quench_ps": 14.1, "structure_from_learned_potential": {"lattice_angstrom": [[11.424, 0.0, 0.0], [-5.712, 9.894, 0.0], [0.0, 0.0, 24.472]], "sites_fractional": [["W", 0.1919, 0.6656, 0.069], ["Se", 0.8567, 0.3312, 0.0019], ["Se", 0.8562, 0.3322, 0.1378], ["W", 0.3566, 0.9988, 0.0692], ["Se", 0.0236, 0.6646, 0.0012], ["Se", 0.0266, 0.6669, 0.1357], ["W", 0.1893, 0.1657, 0.0694], ["Se", 0.8556, 0.8316, 0.0011], ["Se", 0.8565, 0.8307, 0.1374], ["W", 0.3565, 0.4981, 0.0697], ["Se", 0.0205, 0.1635, 0.0025], ["Se", 0.0222, 0.1647, 0.1379], ["W", 0.5238, 0.8328, 0.0693], ["Se", 0.1902, 0.4979, 0.0023], ["Se", 0.1903, 0.4991, 0.1377], ["W", 0.5216, 0.3309, 0.0695], ["Se", 0.1899, 0.9988, 0.0013], ["Se", 0.188, 0.9987, 0.1362], ["W", 0.6903, 0.6652, 0.0691], ["Se", 0.3557, 0.3316, 0.0015], ["Se", 0.3555, 0.3315, 0.1377], ["W", 0.8547, 0.9967, 0.07], ["Se", 0.5227, 0.6648, 0.0014], ["Se", 0.5244, 0.6664, 0.1366], ["W", 0.6894, 0.1652, 0.0697], ["Se", 0.3573, 0.8326, 0.0011], ["Se", 0.3573, 0.8322, 0.1369], ["W", 0.8564, 0.4978, 0.0692], ["Se", 0.523, 0.1651, 0.0014], ["Se", 0.5221, 0.165, 0.1374], ["W", 0.0222, 0.832, 0.0687], ["Se", 0.6894, 0.4973, 0.0014], ["Se", 0.6891, 0.498, 0.1368], ["W", 0.0227, 0.3319, 0.0701], ["Se", 0.6898, 0.999, 0.0016], ["Se", 0.6893, 0.9988, 0.1377], ["Sc", 0.7236, 0.0614, 0.3171], ["O", 0.2702, 0.7245, 0.5519], ["O", 0.5521, 0.383, 0.46], ["O", 0.1112, 0.0672, 0.3458], ["O", 0.7628, 0.4153, 0.5409], ["O", 0.7929, 0.7918, 0.5071], ["O", 0.9864, 0.3593, 0.5145], ["Hf", 0.0981, 0.5756, 0.5137], ["Hf", 0.1216, 0.8079, 0.7255], ["O", 0.8348, 0.1224, 0.8567], ["Hf", 0.0356, 0.1955, 0.3322], ["Hf", 0.7255, 0.7428, 0.5815], ["Hf", 0.3542, 0.6773, 0.425], ["O", 0.1864, 0.8447, 0.644], ["O", 0.7055, 0.0036, 0.393], ["O", 0.9124, 0.9833, 0.4439], ["O", 0.9589, 0.6498, 0.6865], ["O", 0.4759, 0.875, 0.4535], ["O", 0.0178, 0.5449, 0.5895], ["Hf", 0.2979, 0.5052, 0.6892], ["Sc", 0.9196, 0.9056, 0.37], ["O", 0.8858, 0.2486, 0.3258], ["O", 0.216, 0.7368, 0.4521], ["O", 0.2266, 0.8511, 0.3488], ["Sc", 0.7343, 0.9523, 0.7068], ["O", 0.0419, 0.0009, 0.8777], ["O", 0.7066, 0.2847, 0.879], ["O", 0.2595, 0.1935, 0.4338], ["Sc", 0.8796, 0.3395, 0.5868], ["O", 0.7207, 0.0411, 0.4997], ["Sc", 0.5462, 0.3922, 0.7364], ["O", 0.037, 0.741, 0.5233], ["Hf", 0.0002, 0.7104, 0.605], ["O", 0.6167, 0.2456, 0.762], ["O", 0.9054, 0.3711, 0.7845], ["O", 0.3607, 0.7102, 0.6996], ["O", 0.5837, 0.8996, 0.2734], ["O", 0.6967, 0.7647, 0.3804], ["Sc", 0.3859, 0.7825, 0.6193], ["Sc", 0.9541, 0.3891, 0.3861], ["O", 0.8854, 0.1555, 0.5852], ["O", 0.0442, 0.2689, 0.411], ["O", 0.0739, 0.2073, 0.7828], ["Sc", 0.4001, 0.8828, 0.3009], ["O", 0.7447, 0.2738, 0.4245], ["O", 0.3145, 0.5586, 0.6106], ["Sc", 0.5799, 0.7428, 0.3103], ["Hf", 0.6626, 0.0132, 0.583], ["Hf", 0.8467, 0.4853, 0.7328], ["O", 0.0477, 0.0997, 0.5321], ["O", 0.4449, 0.4778, 0.708], ["Sc", 0.5744, 0.5594, 0.4114], ["O", 0.3032, 0.8816, 0.757], ["Hf", 0.4101, 0.5671, 0.5417], ["O", 0.776, 0.9159, 0.624], ["O", 0.1627, 0.5605, 0.3792], ["O", 0.965, 0.8778, 0.5895], ["Sc", 0.2525, 0.5494, 0.3064], ["O", 0.2488, 0.5311, 0.4847], ["O", 0.1596, 0.353, 0.2917], ["O", 0.8976, 0.6494, 0.2464], ["O", 0.9676, 0.7695, 0.336], ["O", 0.3073, 0.6712, 0.8233], ["O", 0.7725, 0.1324, 0.7388], ["O", 0.6141, 0.8254, 0.7595], ["O", 0.6704, 0.3903, 0.6744], ["O", 0.5316, 0.0544, 0.3451], ["O", 0.9495, 0.0789, 0.6956], ["Hf", 0.7493, 0.4307, 0.4616], ["O", 0.5485, 0.7793, 0.5735], ["O", 0.35, 0.2185, 0.7595], ["O", 0.7949, 0.6243, 0.6077], ["O", 0.6059, 0.552, 0.3188], ["O", 0.0335, 0.6487, 0.7817], ["O", 0.2183, 0.6869, 0.2684], ["O", 0.2413, 0.0176, 0.5305], ["Sc", 0.6504, 0.1835, 0.682], ["O", 0.1456, 0.4681, 0.7459], ["Sc", 0.931, 0.1635, 0.4953], ["O", 0.3731, 0.5002, 0.3908], ["O", 0.4183, 0.7356, 0.3467], ["Sc", 0.2377, 0.0343, 0.3897], ["Hf", 0.1115, 0.5463, 0.814], ["Sc", 0.2393, 0.3606, 0.4414], ["O", 0.9424, 0.5341, 0.3421], ["Hf", 0.4382, 0.8114, 0.7738], ["Hf", 0.5857, 0.0703, 0.4236], ["Sc", 0.6346, 0.4207, 0.5962], ["O", 0.5624, 0.5488, 0.5719], ["O", 0.4553, 0.245, 0.5765], ["Hf", 0.9909, 0.0612, 0.6146], ["O", 0.1436, 0.3222, 0.8956], ["Hf", 0.0171, 0.1545, 0.8588], ["O", 0.9614, 0.5336, 0.4483], ["Sc", 0.6946, 0.8697, 0.4532], ["O", 0.4306, 0.592, 0.2631], ["O", 0.4537, 0.9672, 0.5737], ["O", 0.8849, 0.3506, 0.6748], ["Sc", 0.8088, 0.5886, 0.3243], ["O", 0.5311, 0.0076, 0.8072], ["Hf", 0.013, 0.9138, 0.5034], ["Sc", 0.4204, 0.0858, 0.7627], ["O", 0.5949, 0.9726, 0.663], ["Hf", 0.1677, 0.1492, 0.7237], ["Hf", 0.7167, 0.1773, 0.8164], ["Hf", 0.3839, 0.2221, 0.4992], ["Hf", 0.0713, 0.7001, 0.3941], ["O", 0.8707, 0.0074, 0.3123], ["Hf", 0.9784, 0.2778, 0.724], ["O", 0.1467, 0.3064, 0.6772], ["O", 0.0779, 0.8806, 0.4283], ["Sc", 0.3287, 0.06, 0.6146], ["O", 0.4186, 0.0811, 0.4505], ["O", 0.5196, 0.6668, 0.4671], ["O", 0.3348, 0.3718, 0.5133], ["O", 0.6844, 0.1956, 0.6009], ["O", 0.761, 0.5701, 0.4069], ["Sc", 0.1079, 0.772, 0.2713], ["Sc", 0.3279, 0.8973, 0.5073], ["O", 0.7179, 0.5156, 0.7713], ["O", 0.2873, 0.9502, 0.2526], ["O", 0.1801, 0.1004, 0.6441], ["O", 0.0961, 0.957, 0.7462], ["O", 0.4433, 0.1001, 0.6821], ["O", 0.0334, 0.4833, 0.8885], ["H", 0.5297, 0.4963, 0.2955], ["H", 0.8686, 0.5928, 0.2144], ["H", 0.4323, 0.5956, 0.2237], ["H", 0.3127, 0.0015, 0.2192], ["H", 0.0218, 0.9204, 0.8591], ["H", 0.9366, 0.4243, 0.8913], ["H", 0.113, 0.3863, 0.904], ["H", 0.6793, 0.3504, 0.8764]]}, "structure_after_r2scan": {"lattice_angstrom": [[11.424, 0.0, 0.0], [-5.712, 9.894, 0.0], [0.0, 0.0, 24.472]], "sites_fractional": [["W", 0.2221, 0.7034, 0.0654], ["Se", 0.8862, 0.3688, 0.9974], ["Se", 0.8877, 0.3696, 0.1343], ["W", 0.3882, 0.0353, 0.0658], ["Se", 0.0549, 0.7032, 0.997], ["Se", 0.057, 0.7044, 0.1334], ["W", 0.2215, 0.2033, 0.0647], ["Se", 0.8872, 0.8682, 0.9969], ["Se", 0.8874, 0.8691, 0.1338], ["W", 0.3871, 0.5351, 0.0653], ["Se", 0.0526, 0.2029, 0.9973], ["Se", 0.0539, 0.2023, 0.1331], ["W", 0.5546, 0.8696, 0.0654], ["Se", 0.2211, 0.537, 0.9973], ["Se", 0.2209, 0.5361, 0.1339], ["W", 0.5529, 0.3679, 0.0651], ["Se", 0.2222, 0.0354, 0.9972], ["Se", 0.2211, 0.0376, 0.1331], ["W", 0.7213, 0.7029, 0.0653], ["Se", 0.3877, 0.3695, 0.9964], ["Se", 0.3868, 0.3686, 0.1336], ["W", 0.8864, 0.0346, 0.0652], ["Se", 0.5543, 0.7025, 0.9971], ["Se", 0.5544, 0.7026, 0.1333], ["W", 0.721, 0.2024, 0.0659], ["Se", 0.3882, 0.8696, 0.9969], ["Se", 0.3889, 0.8687, 0.134], ["W", 0.8884, 0.5363, 0.0656], ["Se", 0.554, 0.2012, 0.9972], ["Se", 0.5541, 0.2025, 0.134], ["W", 0.0542, 0.8696, 0.0654], ["Se", 0.7212, 0.5355, 0.9972], ["Se", 0.7189, 0.5349, 0.1329], ["W", 0.0536, 0.3701, 0.0656], ["Se", 0.7201, 0.0359, 0.997], ["Se", 0.7213, 0.0356, 0.134], ["Sc", 0.7112, 0.0558, 0.318], ["O", 0.2594, 0.7114, 0.5525], ["O", 0.5428, 0.3701, 0.4602], ["O", 0.0979, 0.0549, 0.346], ["O", 0.7512, 0.3982, 0.5416], ["O", 0.7832, 0.782, 0.5086], ["O", 0.9786, 0.3468, 0.5162], ["Hf", 0.0882, 0.5608, 0.5148], ["Hf", 0.1157, 0.7921, 0.7251], ["O", 0.8258, 0.1137, 0.8594], ["Hf", 0.0227, 0.1828, 0.3332], ["Hf", 0.7147, 0.7298, 0.5825], ["Hf", 0.3439, 0.6665, 0.4266], ["O", 0.1809, 0.8282, 0.6437], ["O", 0.6872, 0.9852, 0.3927], ["O", 0.9004, 0.9753, 0.4458], ["O", 0.944, 0.645, 0.6862], ["O", 0.4631, 0.8637, 0.4564], ["O", 0.0057, 0.5334, 0.5899], ["Hf", 0.2883, 0.4886, 0.69], ["Sc", 0.9071, 0.8957, 0.3714], ["O", 0.8771, 0.2424, 0.3267], ["O", 0.2028, 0.7226, 0.4528], ["O", 0.2097, 0.8307, 0.3525], ["Sc", 0.726, 0.9386, 0.7083], ["O", 0.061, 0.0376, 0.8899], ["O", 0.6857, 0.2796, 0.8739], ["O", 0.2465, 0.1811, 0.434], ["Sc", 0.8696, 0.3266, 0.5885], ["O", 0.7092, 0.0284, 0.5012], ["Sc", 0.5409, 0.3794, 0.7377], ["O", 0.025, 0.7296, 0.5222], ["Hf", 0.9907, 0.6999, 0.6048], ["O", 0.6049, 0.2297, 0.7618], ["O", 0.8979, 0.3552, 0.7867], ["O", 0.3527, 0.6931, 0.7005], ["O", 0.5728, 0.8911, 0.2745], ["O", 0.691, 0.7532, 0.3836], ["Sc", 0.3712, 0.7678, 0.6211], ["Sc", 0.9539, 0.3841, 0.3868], ["O", 0.8742, 0.1424, 0.5871], ["O", 0.0321, 0.2547, 0.4121], ["O", 0.0611, 0.1888, 0.7849], ["Sc", 0.3885, 0.8647, 0.3024], ["O", 0.7331, 0.2578, 0.4255], ["O", 0.3023, 0.5434, 0.6114], ["Sc", 0.583, 0.7433, 0.3128], ["Hf", 0.6514, 0.9987, 0.5848], ["Hf", 0.8476, 0.4779, 0.7339], ["O", 0.0396, 0.0909, 0.5344], ["O", 0.4379, 0.4635, 0.707], ["Sc", 0.5686, 0.5476, 0.4119], ["O", 0.3007, 0.8694, 0.7539], ["Hf", 0.4008, 0.5559, 0.5428], ["O", 0.7664, 0.9038, 0.625], ["O", 0.1606, 0.5352, 0.382], ["O", 0.9568, 0.867, 0.5912], ["Sc", 0.2578, 0.5311, 0.3109], ["O", 0.2406, 0.5192, 0.4861], ["O", 0.154, 0.3363, 0.2933], ["O", 0.8977, 0.6257, 0.246], ["O", 0.9491, 0.7575, 0.3375], ["O", 0.3023, 0.6629, 0.8253], ["O", 0.7631, 0.1198, 0.7397], ["O", 0.6062, 0.8114, 0.7609], ["O", 0.6627, 0.379, 0.6751], ["O", 0.5185, 0.0435, 0.3461], ["O", 0.9403, 0.062, 0.698], ["Hf", 0.7383, 0.4136, 0.4626], ["O", 0.5377, 0.7665, 0.5743], ["O", 0.342, 0.2072, 0.7605], ["O", 0.7852, 0.6103, 0.6055], ["O", 0.6029, 0.5434, 0.3204], ["O", 0.0336, 0.6273, 0.7763], ["O", 0.2233, 0.6695, 0.2728], ["O", 0.2289, 0.0048, 0.5311], ["Sc", 0.6397, 0.1701, 0.6833], ["O", 0.1404, 0.4496, 0.7487], ["Sc", 0.9198, 0.15, 0.4965], ["O", 0.3687, 0.4864, 0.39], ["O", 0.4186, 0.7276, 0.3502], ["Sc", 0.2275, 0.0251, 0.3887], ["Hf", 0.1086, 0.5286, 0.8195], ["Sc", 0.2294, 0.3515, 0.4411], ["O", 0.9547, 0.5405, 0.3423], ["Hf", 0.4305, 0.7989, 0.7744], ["Hf", 0.5726, 0.0569, 0.4244], ["Sc", 0.624, 0.4077, 0.5972], ["O", 0.5519, 0.5359, 0.5726], ["O", 0.4447, 0.2321, 0.5762], ["Hf", 0.9823, 0.0508, 0.6168], ["O", 0.1228, 0.3712, 0.8731], ["Hf", 0.0122, 0.1671, 0.8612], ["O", 0.9511, 0.5171, 0.4493], ["Sc", 0.6821, 0.8573, 0.4551], ["O", 0.4382, 0.5869, 0.2647], ["O", 0.4418, 0.9537, 0.5753], ["O", 0.88, 0.3416, 0.6763], ["Sc", 0.8019, 0.5743, 0.3237], ["O", 0.5224, 0.995, 0.8088], ["Hf", 0.0046, 0.9065, 0.5055], ["Sc", 0.4091, 0.0719, 0.7642], ["O", 0.585, 0.9598, 0.6649], ["Hf", 0.1585, 0.1329, 0.7256], ["Hf", 0.707, 0.1662, 0.8164], ["Hf", 0.3719, 0.2105, 0.4994], ["Hf", 0.0514, 0.6956, 0.4004], ["O", 0.8538, 0.9951, 0.3138], ["Hf", 0.9707, 0.2653, 0.7253], ["O", 0.135, 0.2889, 0.6773], ["O", 0.0659, 0.8761, 0.4292], ["Sc", 0.321, 0.0483, 0.6153], ["O", 0.4053, 0.0686, 0.4509], ["O", 0.5097, 0.6552, 0.4675], ["O", 0.3254, 0.3606, 0.513], ["O", 0.6744, 0.1822, 0.6023], ["O", 0.7577, 0.5556, 0.4068], ["Sc", 0.0974, 0.7379, 0.2773], ["Sc", 0.3168, 0.8846, 0.5082], ["O", 0.7147, 0.4991, 0.7736], ["O", 0.2641, 0.9198, 0.254], ["O", 0.1705, 0.0849, 0.6461], ["O", 0.0974, 0.9444, 0.7486], ["O", 0.4342, 0.0901, 0.6827], ["O", 0.0193, 0.5339, 0.8899], ["H", 0.5284, 0.4966, 0.2951], ["H", 0.875, 0.5658, 0.2152], ["H", 0.4295, 0.6069, 0.2271], ["H", 0.2793, 0.9683, 0.2201], ["H", 0.0438, 0.9487, 0.881], ["H", 0.9222, 0.479, 0.8934], ["H", 0.112, 0.4077, 0.9073], ["H", 0.6761, 0.3542, 0.8609]]}, "definitions": "The barrier for holes is the channel's valence edge less the insulator's, and that for electrons is the insulator's conduction edge less the channel's. By our own rule, the glass's valence edge passes over one filled level for every 20 anions, which in oxides usually puts it 0.2 to 0.7 eV under the highest, and with nitrogen can put it further. Its conduction edge passes over up to as many empty levels that are spread over fewer than ten atoms.", "run_times": ["r²SCAN and HSE06 on the channel in our DFT code, 2 runs (3 to 12 atoms): 24 to 45 s each on 16 vCPUs (AMD EPYC, Intel Xeon).", "melt, quench and vibrations of the glass with PET-MAD, 6 runs (99 atoms): 1,914 to 2,050 s each on 4 vCPUs (AMD EPYC).", "r²SCAN relaxation of the glass in our DFT code, 6 runs (99 atoms): 105 to 473 s each on 16 vCPUs (AMD EPYC, Intel Xeon).", "levels of the glass in our DFT code, once with HSE06 and twice with dielectric-dependent PBE0, 6 runs (99 atoms): 345 to 867 s each on 16 vCPUs (AMD EPYC, Intel Xeon).", "melt and quench of the film with PET-MAD, 16 runs (133 atoms): 2,034 to 2,488 s each on 4 vCPUs (AMD EPYC).", "relaxation of the sheet on the film with PET-MAD and D3, 16 runs (169 atoms): 428 to 717 s each on 4 vCPUs (AMD EPYC).", "r²SCAN+rVV10 relaxation of the stack in our DFT code, 16 runs (169 atoms): 106 to 193 s each on 16 vCPUs (AMD EPYC)."]}